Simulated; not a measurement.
{"formula": "Ag2Mg2TeO6", "space_group": "C2/m", "property": "Seebeck coefficient against doping and temperature", "of": {"carriers": "electrons"}, "method": {"name": "Boltzmann equation at a constant relaxation time, on HSE06's bands with spin–orbit coupling, as our own script fitted them to its levels and r²SCAN's", "program": "The DFT code and BoltzTraP2 26.3.1", "known_error": "In our only tests with gaps over 1 eV in r²SCAN, on three oxides and TiCoSb, whose gaps reach 2.2 eV, it fell short of all 14 measured coefficients, typically by a third."}, "notes": ["BoltzTraP2 interpolated the bands from 237 k-points that symmetry leaves distinct, and misses further points near the edges by about 1 meV.", "Each mass is that of one parabolic band with as many electrons and the same conductivity or Seebeck coefficient.", "The values without an axis are for grains of all orientations side by side. In so low a symmetry the axes are the conductivity's principal ones, which are found anew at each doping and temperature.", "While one sign of carrier conducts, the coefficient depends on how the relaxation time changes with energy, and not on its length. The second set of values has scattering in proportion to the density of states, which in doped crystals missed measurements by more, nearly always falling short, and sometimes had the wrong sign.", "The highest power factor is sought among the dopings of 10¹⁷ to 10²¹ per cm³ that give the coefficient the carriers' own sign, and leave the Fermi level within 0.5 eV of the gap.", "Doping only moves the Fermi level in the static crystal's bands, which is crude at 10²¹ per cm³. Phonon drag and polarons are left out, and whether the crystal can be so doped or so heated isn't calculated.", "The remaining notes are on the crystal's structure and ground state.", "r²SCAN puts Cu's and Ag's filled d levels too high, so such a compound's gap is typically 0.8 to 1.5 eV too narrow, and can close."], "caution": "Some of these results are doubtful; see the notes after them.", "values": {"net_doping_per_cm3": [1e+18, 1e+19, 1e+20, 1e+21], "seebeck_coefficient_microvolt_per_K": {"300 K": [-408, -217, -71, null], "600 K": [-499, -303, -128, null], "900 K": [-553, -356, -171, null]}, "seebeck_coefficient_with_scattering_by_density_of_states_microvolt_per_K": {"300 K": [-359, -174, -45, null], "600 K": [-449, -255, -90, null], "900 K": [-501, -305, -126, null]}, "seebeck_coefficient_by_axis_microvolt_per_K": {"best conducting": {"300 K": [-409, -218, -72, null], "600 K": [-500, -305, -130, null], "900 K": [-555, -358, -174, null]}, "second": {"300 K": [-408, -216, -70, null], "600 K": [-498, -302, -127, null], "900 K": [-551, -354, -170, null]}, "third": {"300 K": [-407, -216, -70, null], "600 K": [-497, -301, -126, null], "900 K": [-550, -353, -169, null]}}, "conductivity_over_relaxation_time_1e18_per_ohm_m_s": {"300 K": [0.055, 0.54, 5.2, null], "600 K": [0.053, 0.53, 5.1, null], "900 K": [0.051, 0.51, 5.0, null]}, "conductivity_over_relaxation_time_by_axis_1e18_per_ohm_m_s": {"best conducting": {"300 K": [0.07, 0.7, 6.8, null], "600 K": [0.069, 0.69, 6.7, null], "900 K": [0.067, 0.67, 6.6, null]}, "second": {"300 K": [0.05, 0.49, 4.7, null], "600 K": [0.048, 0.48, 4.6, null], "900 K": [0.046, 0.46, 4.4, null]}, "third": {"300 K": [0.045, 0.44, 4.2, null], "600 K": [0.043, 0.43, 4.1, null], "900 K": [0.041, 0.41, 4.0, null]}}, "fermi_level_above_the_conduction_band_bottom_eV": {"300 K": [-0.06, 0.01, 0.14, null], "600 K": [-0.17, -0.04, 0.13, null], "900 K": [-0.3, -0.12, 0.1, null]}, "conductivity_mass_in_electron_masses": {"300 K": [0.51, 0.52, 0.54, null], "600 K": [0.53, 0.53, 0.55, null], "900 K": [0.55, 0.55, 0.56, null]}, "seebeck_mass_in_electron_masses": {"300 K": [0.52, 0.52, 0.52, null], "600 K": [0.52, 0.52, 0.53, null], "900 K": [0.53, 0.53, 0.53, null]}, "highest_power_factor_over_relaxation_time_1e10_W_per_m_K2_s": {"300 K": 3.0, "600 K": 8.4, "900 K": 15}, "doping_at_that_power_factor_per_cm3": {"300 K": 3e+19, "600 K": 9e+19, "900 K": 2e+20}, "seebeck_coefficient_at_that_power_factor_microvolt_per_K": {"300 K": -133, "600 K": -133, "900 K": -135}, "gap_of_these_bands_eV": 2.61}, "structure": {"cell": {"a": 5.293, "b": 9.196, "c": 6.321, "beta": 99.27}, "sites": [["Ag", "4g", 0, 0.1628, 0], ["Mg", "4h", 0, 0.3368, 0.5], ["Te", "2c", 0, 0, 0.5], ["O", "4i", 0.3354, 0, 0.6591], ["O", "8j", 0.1211, 0.1581, 0.3338]], "relaxed_in": "r²SCAN", "starting_structure": "a calculated one from the Alexandria database"}, "ground_state": {"method": "r²SCAN", "program": "dft", "energy_above_hull_meV_per_atom": 17, "magnetic_order": "none"}, "notes_on_the_results": {"notes": ["The bands are r²SCAN's, corrected by a fit to HSE06's own levels at 42 k-points. Near the edges the fit misses a point that is left out of it by about 1 meV, on average.", "The bands have a gap of 2.61 eV, against a gap of 1.61 eV in r²SCAN with spin–orbit coupling.", "Within 0.3 eV of their bottom, the conduction bands have minima at Γ (one valley).", "A null Seebeck coefficient at one doping is where the Fermi level would lie over 0.5 eV beyond the gap, which wasn't calculated."]}, "run_times": {"this_property": ["r²SCAN+SOC single point with band energies, 6 runs (11 atoms, 75 k-points): from 9 s (bands at 7 k-points) to 16 s (bands at 76 k-points) on 16 vCPUs (AMD EPYC), summing to 78 s.", "Gaussian-process model of a hybrid's correction to the bands, 3 runs: 1 s each on 4 vCPUs, summing to 3 s.", "HSE06+SOC single point with band energies, 2 runs (11 atoms, 30 k-points, light settings): 70 s (bands at 12 k-points) and 71 s (bands at 18 k-points) on 16 vCPUs (AMD EPYC).", "BoltzTraP2, band interpolation and Boltzmann transport (11 atoms, 3 bands, 237 irreducible k-points): 5 s on 4 vCPUs (Intel Xeon).", "BoltzTraP2, band interpolation and search for valleys (11 atoms, 3 bands, 237 irreducible k-points): 4 s on 4 vCPUs (AMD EPYC).", "Together these used 59 vCPU-minutes."]}}